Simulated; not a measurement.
{"formula": "La2Ir3Sn5", "space_group": "Cmc2_1", "property": "Mössbauer parameters", "of": {"nucleus": "119Sn"}, "method": {"name": "r²SCAN", "program": "dft", "known_error": "In our tests its isomer shifts missed 27 measured ones by 0.12 mm/s on average, and its splittings were typically a quarter off, and too large for tin(II)."}, "notes": ["The parameters are for atoms at rest. Velocities are for the γ ray of 23.87 keV. The splitting has the sign of eQVzz, for the excited level's tabulated quadrupole moment Q of −132 mb (Stone, IAEA, INDC(NDS)-0833, 2021). A site's number counts its element's sites in the structure's order.", "The isomer shift is against CaSnO₃ or SnO₂, from the density at the nucleus by a straight line that is fitted to the measured shifts of 27 sites. How well it ranks similar crystals hasn't been tested.", "Spin–orbit coupling is left out, which can move the gradients at and beside Ir and Sn. In our tests it moved some heavy elements' by next to nothing, and Bi's in Bi₂Se₃ by over half."], "caution": "The crystal's structure or ground state is in some doubt; see the notes after the results.", "values": {"sites": {"Sn1": {"isomer_shift_mm_per_s": 1.9, "quadrupole_splitting_mm_per_s": -1.78, "Vzz_1e21_V_per_m2": 21.4, "asymmetry": 0.01, "Vzz_axis": "at 85° to its shortest bond (to Ir)"}, "Sn2": {"isomer_shift_mm_per_s": 1.73, "quadrupole_splitting_mm_per_s": -0.65, "Vzz_1e21_V_per_m2": 7.65, "asymmetry": 0.4, "Vzz_axis": "towards a neighbouring Ir"}, "Sn3": {"isomer_shift_mm_per_s": 1.89, "quadrupole_splitting_mm_per_s": -0.95, "Vzz_1e21_V_per_m2": 11.4, "asymmetry": 0.28, "Vzz_axis": "at 89° to its shortest bond (to Ir)"}, "Sn4": {"isomer_shift_mm_per_s": 1.88, "quadrupole_splitting_mm_per_s": 1.18, "Vzz_1e21_V_per_m2": -13.9, "asymmetry": 0.35, "Vzz_axis": "at 20° to its shortest bond (to Ir)"}, "Sn5": {"isomer_shift_mm_per_s": 1.7, "quadrupole_splitting_mm_per_s": -0.38, "Vzz_1e21_V_per_m2": 4.54, "asymmetry": 0.31, "Vzz_axis": "at 14° to its shortest bond (to Ir)"}}, "mean_isomer_shift_mm_per_s": 1.82}, "structure": {"cell": {"a": 4.527, "b": 26.799, "c": 7.356}, "sites": [["La", "4a", 0, 0.0244, 0], ["La", "4a", 0, 0.3272, 0.0278], ["Ir", "4a", 0, 0.1068, 0.7462], ["Ir", "4a", 0, 0.2766, 0.5353], ["Ir", "4a", 0, 0.4484, 0.7828], ["Sn", "4a", 0, 0.0968, 0.3745], ["Sn", "4a", 0, 0.2059, 0.8264], ["Sn", "4a", 0, 0.2104, 0.2441], ["Sn", "4a", 0, 0.3779, 0.4962], ["Sn", "4a", 0, 0.4508, 0.1627]], "relaxed_in": "r²SCAN", "starting_structure": "a calculated one from the Alexandria database"}, "ground_state": {"method": "r²SCAN", "program": "dft", "energy_above_hull_meV_per_atom": 0, "magnetic_order": "none"}, "notes_on_the_results": {"notes": ["By Löwdin's projections, Sn1's valence shell holds 1.39 s and 2.65 p electrons, of which the p orbital along the axis of Vzz holds 0.75 electrons, and the two across it 0.95 each on average; Sn3's valence shell holds 1.39 s and 2.65 p electrons, of which the p orbital along the axis of Vzz holds 0.81 electrons, and the two across it 0.92 each on average; Sn4's valence shell holds 1.45 s and 2.58 p electrons, of which the p orbital along the axis of Vzz holds 0.95 electrons, and the two across it 0.82 each on average. These counts move charge from anions to cations, so they compare only between sites with like neighbours, and to about 0.03 electron. In our tests such counts followed large changes of a gradient, but not always those of about 10%. In a few test crystals an s electron was worth about +3.6 mm/s of shift, and a p electron −0.4.", "The remaining notes are on the crystal's structure and ground state.", "Learned potentials relaxed some other structures of this formula and put them higher, and DFT didn't calculate them, so one may still be lower."]}, "run_times": {"this_property": ["r²SCAN single point with electric field gradients, 2 runs (20 atoms): 89 s (288 k-points) and 1.8 min (450 k-points) on 16 vCPUs (Intel Xeon).", "r²SCAN single point (20 atoms, 288 k-points): 3.4 min on 16 vCPUs (Intel Xeon).", "Together these used 1.8 vCPU-hours."]}}